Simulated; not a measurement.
{"formula": "K3NaBe2F8", "space_group": "P-3m1", "property": "elastic stiffness", "method": {"name": "r²SCAN, from the stresses under strains of about 1% with the atoms relaxed, at 0 K", "program": "dft", "known_error": "In our tests of r²SCAN on semiconductors and insulators without moments, the bulk modulus was typically 6% from the measured one (167 crystals), and the shear modulus 4%, mostly too high (57)."}, "notes": ["The constants are the independent ones, in Voigt's notation, with x along a and y in the plane of a and b.", "The first three moduli are a polycrystal's, as Hill's means of Reuss's and Voigt's bounds, and they give the sound speeds and the Debye temperature. The hydrostatic bulk modulus is a single crystal's, in the limit of zero pressure. The minimum conductivity is Cahill's estimate of what vibrations alone would carry in the same solid fully disordered, at high temperature, and isn't the crystal's.", "An elastically stable crystal can still have unstable vibrations.", "The remaining notes are on the crystal's structure and ground state.", "The gap of a halide in r²SCAN is typically 25 to 35% too narrow, by our tests."], "values": {"bulk_modulus_GPa": 39.1, "shear_modulus_GPa": 22.6, "young_modulus_GPa": 56.9, "poisson_ratio": 0.26, "elastically_stable": true, "elastic_constants_GPa": {"C11": 72.4, "C12": 23.1, "C13": 19.0, "C33": 85.5, "C44": 19.1, "C14": -6.1}, "density_g_per_cm3": 2.68, "hydrostatic_bulk_modulus_GPa": 39.1, "bulk_modulus_bounds_GPa": [39.1, 39.1], "shear_modulus_bounds_GPa": [21.4, 23.8], "universal_anisotropy_index": 0.57, "bulk_over_shear_modulus": 1.73, "young_moduli_along_x_y_z_GPa": [59.7, 59.7, 77.9], "linear_compressibilities_along_x_y_z_per_TPa": [8.93, 8.93, 7.73], "longitudinal_sound_speed_km_per_s": 5.08, "transverse_sound_speed_km_per_s": 2.9, "mean_sound_speed_km_per_s": 3.23, "debye_temperature_K": 401, "minimum_lattice_thermal_conductivity_W_per_m_K": 1.1}, "structure": {"cell": {"a": 5.572, "c": 7.141}, "sites": [["K", "1a", 0, 0, 0], ["K", "2d", "1/3", "2/3", 0.3356], ["Na", "1b", 0, 0, 0.5], ["Be", "2d", "1/3", "2/3", 0.7736], ["F", "2d", "1/3", "2/3", 0.9848], ["F", "6i", 0.1831, 0.8169, 0.6903]], "relaxed_in": "r²SCAN", "starting_structure": "a calculated one from the Materials Project"}, "ground_state": {"method": "r²SCAN", "program": "dft", "energy_above_hull_meV_per_atom": 0, "magnetic_order": "none"}, "run_times": {"this_property": ["r²SCAN relaxation in a fixed cell for the elastic constants, 4 runs (14 atoms, 108 k-points): from 12 s (5 steps) to 17 s (4 steps) on 16 vCPUs (Intel Xeon), summing to 55 s.", "r²SCAN relaxation in a fixed cell for the elastic constants (14 atoms, 108 k-points, 2 steps): 17 s on 4 vCPUs (Intel Xeon).", "Together these used 16 vCPU-minutes."]}}